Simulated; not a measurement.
{"formula": "PtSb", "space_group": "P6_3/mmc", "property": "surface energy and work function", "of": {"face": "(1 0 -1 1)", "terminations": ["Sb, with Pt at 0.25 Å beneath it as cut", "Pt, with Sb at 1.26 Å beneath it as cut"]}, "method": {"name": "r²SCAN on a slab", "program": "dft", "known_error": "In our r²SCAN tests, work functions were 0.2 eV too low on average and up to 0.7 (37 faces of 16 crystals), and five elements' mean surface energies within 21% of measurement; compounds' are untested."}, "notes": ["The surface stress is rough: in our test on one face of a metal, it went from 0.8 to 1.9 N/m with the mesh and the thickness.", "The cut breaks 18.1 Pt–Sb (2.78 Å) and 3.6 Pt–Pt (2.76 Å) bonds per nm², for the two new faces together.", "The slab's two sides differ, so its energy and stress are their means, and any pair of numbers is in the order of the terminations.", "The slab is bare and stoichiometric. A learned potential (PET-OMat) chose its cut and starting positions, from which r²SCAN relaxed it, with its middle held. A reconstruction may have been missed, and no other thickness was tried.", "The values leave out spin–orbit coupling."], "structure": {"cell": {"a": 4.179, "c": 5.528}, "sites": [["Pt", "2a", 0, 0, 0], ["Sb", "2c", "1/3", "2/3", 0.25]], "relaxed_in": "r²SCAN", "starting_structure": "a measured one from the Crystallography Open Database", "slab": {"atoms": 20, "thickness_A": 15.1, "surface_cell": {"a": 4.18, "b": 6.93, "gamma": 72.5}}}, "values": {"mean_surface_energy_J_per_m2": 0.8, "work_function_eV": [4.65, 4.95], "mean_tensile_surface_stress_averaged_over_directions_N_per_m": 0.8, "outer_atoms_move_out_from_slab_middle_A": [{"Sb": -0.02}, {"Pt": -0.51}]}, "ground_state": {"method": "r²SCAN", "program": "dft", "energy_above_hull_meV_per_atom": 12, "magnetic_order": "none"}, "notes_on_the_results": {"notes": ["Another cut of this face gives 0.7 J/m²."]}, "run_times": {"this_property": ["The learned potential PET-OMat, first guess at the structure, which DFT may not use (4 atoms): 8 s on 4 vCPUs (AMD EPYC).", "The learned potential PET-OMat, screening and relaxations of candidate slabs, 3 runs (at most 112 atoms): from 31 s (1 face) to 93 s (13 faces) on 16 vCPUs, summing to 3.0 min.", "r²SCAN relaxation in a fixed cell, 4 runs (cell with vacuum): from 15 s (16 atoms, 63 k-points, 4 steps) to 3.0 min (40 atoms, 30 k-points, 12 steps) on 16 vCPUs (AMD EPYC), summing to 6.0 min.", "r²SCAN single point, 6 runs: from 12 s (8 atoms, 1,248 k-points) to 2.0 min (24 atoms, 104 k-points, cell with vacuum) on 16 vCPUs (AMD EPYC), summing to 6.2 min.", "r²SCAN single point, 2 runs (4 atoms): 34 s (2,340 k-points) and 47 s (2,288 k-points) on 4 vCPUs (AMD EPYC).", "Together these used 4.2 vCPU-hours.", "These runs were for 4 cuts of its faces together."]}}